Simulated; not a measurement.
{"property": "capture of carriers at a defect's level", "host": "wurtzite AlN", "formula": "AlN", "space_group": "P6_3mc", "defect": "Li on a site of Al next to Mg on a site of Al", "symbol": "Li_Al–Mg_Al", "level": "(-1/-2)", "series": ["Capture at the levels of Li_Al–Mg_Al in wurtzite AlN", "Capture at the (-1/-2) level of Li_Al in wurtzite AlN, alone and with a neighbouring defect", "Capture at the (-1/-2) level of Mg_Al in wurtzite AlN, alone and with a neighbouring defect"], "method": "Every value is calculated by DFT, and not measured, in our plane-wave PAW DFT code. Each is under its method's name: the screened hybrid HSE06; DD-r²SCAN, which is r²SCAN with a share of 1/ε∞ = 0.236 of unscreened exact exchange; the middle-range hybrid HISS; or plain r²SCAN, whose gap is too narrow. The cell has 160 sites, on r²SCAN's lattice, with one mean-value k-point and smooth cutoffs centred on 480 eV (HSE06 and HISS) and 510 eV (DD-r²SCAN and r²SCAN). Each charge's start came from a search of many sites, shapes and spins in r²SCAN and HSE06, on an earlier build. HSE06 relaxed those starts. To find two states that a downhill path joins, one charge's structure is then given the other charge and relaxed. Each method relaxed both states at those spins, and followed each along the line through the minima, with closed shells kept unpolarised. Lower electronic states were searched for at both minima's structures, and not at the other points. The points take a looser SCF tolerance than the default, which moved a test's energy by under 0.2 meV. Where the carrier leaves its orbital on the defect, the difference of the two curves is extended as a straight line. Levels have Kumagai and Oba's correction (Phys. Rev. B 89, 195205), and count from that method's own band edges. The ions beyond the cell are added, as a second vibration that a point charge displaces, to the relaxation energies, Huang–Rhys factors, light, barriers and cross-sections. Cross-sections follow Alkauskas, Yan and Van de Walle (Phys. Rev. B 90, 075202), on each method's anharmonic curves. All take HSE06's electron–phonon coupling with the bands within 26 meV of the edge, uncorrected for the cell's charge, and a point charge's Sommerfeld factor at HSE06's harmonic mean mass. That analysis is by our own code. There is no spin–orbit coupling, dispersion term, vibrational entropy or narrowing of the gap by vibrations.", "lab_check": {"result": "This kind missed most of the marks that were set before it was compared with measurements. Only its levels passed. The figures are HSE06's, mostly for Si, Ge and GaN, and no gate oxide or silicon nitride was checked.", "levels": "Passed in HSE06 and DD-r²SCAN, and missed in the other two. 55 of 57 were found, and missed by 0.13 eV on average (10% of the gap), and by up to 0.67. DD-r²SCAN's missed by 0.13, HISS's by 0.18 and r²SCAN's by 0.28. Differences within a host missed by 0.14 eV, which is 90% of their mean size, though those over 0.2 eV had the right sign in 93% of pairs. The only three in oxides (Ga₂O₃ and ZnO) were all about 0.4 eV too shallow (34 to 71% of their depth). HSE06's gaps of GaN and AlN are 8% too narrow, and the other hybrids' 5 to 16% too wide. Oxides' gaps may be further off.", "relaxation_energies": "Missed. 20 were too large by 0.17 eV on average (53% of the measured mean), as an offset and not a factor, and the other hybrids' were larger still. In GaN about 0.07 eV of that comes from how the measured ones are defined. Changes within a host were good to 28%, and those over 0.1 eV had the right sign in 96% of pairs. Ten phonon energies were 37% too low, largely as they leave out the ions beyond the cell.", "light": "Missed. All 16 energies were too low, by 0.45 eV on average (17%; DD-r²SCAN's missed by 12% and HISS's by 11%) and by up to 1.3 in ZnO, though changes over 0.2 eV within a host all had the right sign. Ten widths in GaN were within 11% on average, but their order was unreliable.", "cross_sections": "Missed badly. 30 of 44 got a value. The 16 that release under three times their relaxation energy were off by a median factor of 10, and by up to 10⁵. The other 14 were off by a median factor of about 6,000, and by up to 10¹⁰ or more, nearly all too low, as were all 7 at attractive centres.", "barriers": "Missed. The cross-sections' own had a value for only 11, which missed by 0.02 eV on average, or as much as their size. Of the 16 classical barriers on the curves, 8 were under 0.1 eV, and the rest were 0.12 to 2.3 eV. So a high barrier or a small cross-section here doesn't show that the real capture is slow."}, "known_error": "A random sample, of 69 levels of 25 defects, was repeated in HSE06 in a cell about twice as large, at one k-point. In gaps over 2 eV the levels moved by 0.3% of the gap on average, the relaxation energies by 1.5% of their mean and the barriers by 5% of theirs. In narrower gaps those were 1.3%, 7% and 27%, the last mostly in a few cases. Cross-sections typically moved under twofold, but at worst by over 10⁵ (in Ge). By the later, fuller set of those repeats, about one in nine distances between the minima, and one in seven Huang–Rhys factors, moved by 10% or more. Searching 26 crossings in all coordinates changed their barriers by about 20% of their mean, and lowered 5 by over 0.1 eV. In a small cell, VASP's HSE06 repeated 172 sums of the two relaxation energies to 0.3% of their mean in the wider gaps, and to 0.5% in the narrower. In one more it ended in another electronic state, and was 55% higher. A barrier that rests on an extended curve is rough. Searching 61 defects again, with three times the random moves, found a lower state at 7 of their 183 stable charges (4%).", "definitions": "Q is the mass-weighted distance along the straight line from the higher charge's minimum (x = 0) to the lower's (x = 1). A charge's relaxation energy is its energy at the other's structure above its own minimum. Its phonon energy is from the cell's curvature along Q about that minimum, and its Huang–Rhys factor counts the phonons in its relaxation. A barrier on the curves is the least classical energy at which the two states meet, with the carrier at its band's edge. Tunnelling or a crossing off the line can make a real activation energy far lower, and a repulsive centre's field adds to it. Marcus's is (released − λ)²/4λ, for the mean relaxation energy λ, where the two are within twofold. A capture is inverted if it releases more than the final charge's relaxation energy. Light's energies are vertical ones, between the level and that band's edge. They're given where they lie in the gap and both charges keep the carrier on the defect, and don't show that it glows. A width is at half height, for a Gaussian. It takes one vibration along the line for all those in the cell, and so is narrower than they would give wherever soft and stiff ones both take part. A cross-section is for direct capture by many phonons alone, into one final structure, and is the coefficient over √(3kT/m), with the density-of-states mass. It leaves out capture through excited or hydrogen-like states, other vibrations, Auger capture and light, so a real one can be far larger. The carrier is taken to be in its band, though many oxides trap holes by themselves. A host's atom between the sites, with an empty site beside it, has sometimes just swung aside by about 1 Å, with its bonds whole. A small v is a vacancy.", "notes_with_values_in_HSE06_unless_they_name_another_method": ["Some of these results are doubtful; see the notes after them."], "band_gap_eV": {"HSE06": 5.59, "DD-r²SCAN": 6.65, "HISS": 6.62, "r²SCAN": 4.91}, "level_above_valence_band_eV": {"HSE06": 1.58, "DD-r²SCAN": 2.13, "HISS": 2.07, "r²SCAN": 1.11}, "distance_between_the_minima_u½Å": {"HSE06": 1.28, "DD-r²SCAN": 1.31, "HISS": 1.35, "r²SCAN": 1.1}, "longest_move_of_an_atom_Å": {"HSE06": 0.15, "DD-r²SCAN": 0.16, "HISS": 0.17, "r²SCAN": 0.13}, "part_of_each_relaxation_energy_from_ions_beyond_the_cell_eV": 0.2, "states": [{"charge": -1, "net_spin_μB": 2, "structure_in_HSE06": "One Li lies on a 4-fold site of Al, with 4 N at 1.92 to 2.23 Å. One Mg lies on a 4-fold site of Al, with 4 N at 2.00 to 2.05 Å. Those two atoms are 3.22 Å apart.", "relaxation_energy_eV": {"HSE06": 0.73, "DD-r²SCAN": 0.87, "HISS": 0.96, "r²SCAN": 0.47}, "phonon_energy_meV": {"HSE06": 55, "DD-r²SCAN": 57, "HISS": 59, "r²SCAN": 51}, "Huang_Rhys_factor": {"HSE06": 11.0, "DD-r²SCAN": 13.0, "HISS": 15.0, "r²SCAN": 7.2}}, {"charge": -2, "net_spin_μB": 1, "structure_in_HSE06": "One Li lies on a 4-fold site of Al, with 4 N at 1.96 to 2.27 Å. One Mg lies on a 4-fold site of Al, with 4 N at 2.00 to 2.09 Å. Those two atoms are 3.15 Å apart.", "relaxation_energy_eV": {"HSE06": 0.89, "DD-r²SCAN": 0.97, "HISS": 1.03, "r²SCAN": 0.69}, "phonon_energy_meV": {"HSE06": 63, "DD-r²SCAN": 64, "HISS": 65, "r²SCAN": 63}, "Huang_Rhys_factor": {"HSE06": 13.0, "DD-r²SCAN": 14.0, "HISS": 15.0, "r²SCAN": 9.5}}], "electron_capture": {"reaction": "Li_Al–Mg_Al(-1) + e⁻ → Li_Al–Mg_Al(-2)", "centre": "repulsive", "energy_released_eV": {"HSE06": 4.02, "DD-r²SCAN": 4.52, "HISS": 4.55, "r²SCAN": 3.79}, "barrier_rests_on_an_extended_curve_in": "HSE06, DD-r²SCAN, HISS and r²SCAN", "barrier_on_the_curves_eV": {"HSE06": "over 2.5", "DD-r²SCAN": "over 2.5", "HISS": "over 2.5", "r²SCAN": "over 2.5"}, "Marcus's_barrier_eV": {"HSE06": "over 2.5", "DD-r²SCAN": "over 2.5", "HISS": "over 2.5", "r²SCAN": "over 2.5"}, "emitted_light_eV": {"HSE06": 3.13, "DD-r²SCAN": 3.55, "HISS": 3.52, "r²SCAN": 3.1}, "its_width_at_0_K_eV": {"HSE06": 0.57, "DD-r²SCAN": 0.61, "HISS": 0.63, "r²SCAN": 0.51}, "absorbed_light_that_frees_the_carrier_eV": {"HSE06": 4.74, "DD-r²SCAN": 5.39, "HISS": 5.52, "r²SCAN": 4.27}, "doubts_on_the_cross_section": "In HSE06 the capture releases over three times its relaxation energy, where one vibration gives far too little, and other routes usually take over.", "direct_multiphonon_cross_section_at_300_K_cm²": {"HSE06": "under 1e-24", "DD-r²SCAN": "under 1e-24", "HISS": "under 1e-24", "r²SCAN": "under 1e-24"}, "in_HSE06": {"coupling_eV_per_u½Å": 0.0048, "coupling_taken_at": "Li_Al–Mg_Al(-1)", "Sommerfeld_factor_at_300_K": 0.0077}}, "hole_capture": {"reaction": "Li_Al–Mg_Al(-2) + h⁺ → Li_Al–Mg_Al(-1)", "centre": "attractive", "energy_released_eV": {"HSE06": 1.58, "DD-r²SCAN": 2.13, "HISS": 2.07, "r²SCAN": 1.11}, "barrier_rests_on_an_extended_curve_in": "HSE06, DD-r²SCAN, HISS and r²SCAN", "barrier_on_the_curves_eV": {"HSE06": "0.2 to 0.5, by where the extension begins", "r²SCAN": "0.2 to 0.4, by where the extension begins"}, "Marcus's_barrier_eV": {"HSE06": 0.18, "DD-r²SCAN": 0.39, "HISS": 0.28, "r²SCAN": 0.12}, "emitted_light_eV": {"HSE06": 0.85, "DD-r²SCAN": 1.26, "HISS": 1.1, "r²SCAN": 0.64}, "its_width_at_0_K_eV": {"DD-r²SCAN": 0.54, "HISS": 0.59, "r²SCAN": 0.39}, "absorbed_light_that_frees_the_carrier_eV": {"HSE06": 2.47, "DD-r²SCAN": 3.1, "HISS": 3.1, "r²SCAN": 1.8}, "doubts_on_the_cross_section": "The coupling along the line is very weak, as it is where symmetry forbids it, so other vibrations, or a band just past the edge, may carry the capture. An attractive centre often captures much faster through its hydrogen-like states.", "direct_multiphonon_cross_section_at_300_K_cm²": {"DD-r²SCAN": 3.2e-19, "HISS": 5e-18}, "its_range_among_the_hybrids_in_decades": 1.2, "in_HSE06": {"coupling_eV_per_u½Å": 0.0038, "coupling_taken_at": "Li_Al–Mg_Al(-1)", "Sommerfeld_factor_at_300_K": 32.0}}, "agreement_between_methods": {"the_level_lies": {"in the gap's lower half": "HSE06, DD-r²SCAN, HISS and r²SCAN"}, "the_lower_barrier_on_the_curves_is": {"the hole's": "DD-r²SCAN and HISS"}, "the_electron's_capture_is": {"inverted": "HSE06, DD-r²SCAN, HISS and r²SCAN"}, "the_hole's_capture_is": {"inverted": "HSE06, DD-r²SCAN, HISS and r²SCAN"}, "range_of_λ_among_the_hybrids_as_percent_of_its_mean": 21}, "atoms_in_HSE06": {"orbital_that_takes_the_carrier": "By Löwdin's projections at x = 0.5 and one k-point, which can make like atoms differ, it has 63% on N7 (mostly p), 5% on N8 (mostly p) and 5% on N2 (mostly p), and 2% on the half of the atoms that is furthest from the defect.", "bonds_and_near_distances_that_change_most_Å_from_-1_to_-2": ["N7–Li1 2.232 → 1.964", "N5–Li1 2.152 → 2.271", "N7–Al3 1.915 → 1.840", "N7–Al2 1.905 → 1.832", "Al1–N7 1.904 → 1.831", "N1–Li1 1.917 → 1.976"], "columns": "atom | place at x = 0, in Å from the defect's middle | move to x = 1, in Å | moments at x = 0 and 1, in μB | Bader charges likewise", "nearest_atoms": ["Li1 | -0.85 -0.49 -1.27 | 0.11 0.07 -0.07 | 0.04 0.02 | 0.87 0.87", "Mg1 | 0.85 0.49 1.27 | -0.01 -0.01 -0.05 | 0.02 0.02 | 1.68 1.69", "N1 | -0.74 -2.34 -1.78 | -0.01 -0.01 0.00 | 0.05 0.03 | -2.42 -2.43", "N2 | -2.39 0.53 -1.78 | -0.02 -0.01 0.00 | 0.06 0.03 | -2.41 -2.43", "N3 | 2.48 -0.52 0.68 | 0.01 0.00 -0.01 | 0.00 0.00 | -2.47 -2.47", "N4 | 0.79 2.41 0.68 | 0.01 0.01 -0.01 | 0.00 0.00 | -2.47 -2.47", "N5 | -0.87 -0.50 0.88 | -0.01 -0.01 0.04 | 0.68 0.68 | -1.80 -1.79", "N6 | 0.79 0.46 3.33 | 0.00 0.00 -0.01 | 0.04 0.03 | -2.44 -2.45", "N7 | 1.02 0.59 -1.83 | -0.10 -0.05 0.06 | 0.68 0.01 | -1.82 -2.45", "Al1 | 2.43 -0.49 -1.15 | -0.06 0.06 -0.03 | 0.03 0.00 | 2.48 2.48", "Al2 | 0.79 2.36 -1.15 | 0.02 -0.09 -0.03 | 0.03 0.00 | 2.48 2.48", "Al3 | 0.81 0.47 -3.73 | 0.00 0.00 0.13 | 0.03 0.00 | 2.48 2.48", "N8 | 3.92 0.47 -1.79 | 0.02 0.00 0.01 | 0.04 0.00 | -2.46 -2.49"]}, "curves_in_HSE06": {"columns": "x | Q in u½Å | the cell's energy in eV above its own minimum, of Li_Al–Mg_Al(-1) | of Li_Al–Mg_Al(-2). Brackets mark a point that the curve leaves out, as one charge's electrons are changing their state there or before it, and a dash one that wasn't obtained.", "points": ["-2.15 | -2.75 | 2.585 | –", "-1.56 | -1.99 | 1.390 | –", "-1.01 | -1.29 | 0.595 | –", "-0.49 | -0.63 | 0.141 | (1.218)", "0.00 | 0.00 | 0.000 | 0.688", "0.25 | 0.32 | 0.037 | 0.401", "0.50 | 0.64 | 0.144 | 0.183", "0.75 | 0.96 | 0.316 | 0.047", "1.00 | 1.28 | (0.526) | 0.000", "1.43 | 1.83 | (0.761) | 0.153", "1.85 | 2.37 | – | 0.619", "2.26 | 2.89 | – | 1.424", "2.66 | 3.40 | – | 2.633"]}, "host_crystal": {"primitive_cell_Å": ["3.1071 0.0000 0.0000", "-1.5536 2.6908 0.0000", "0.0000 0.0000 4.9789"], "supercell_matrix": [[-4, 0, 0], [1, -2, 2], [2, 5, 0]], "nearest_image_Å": 12.4, "means_over_directions_in_r²SCAN": {"optical_permittivity": 4.24, "static_permittivity": 8.23, "mean_longitudinal_optical_phonon_meV": 113}, "masses_of_one_band_and_valley_in_HSE06": {"electron": {"density_of_states": 0.3, "harmonic_mean": 0.3}, "hole": {"density_of_states": 1.6, "harmonic_mean": 0.64}}}, "notes_on_the_results": {"notes_with_values_in_HSE06_unless_they_name_another_method": ["In the search for starts this pair at -2 lay above its separated parts at every Fermi level, so there it isn't bound, and would last only while they can't move.", "In HSE06 the range of the hole's barrier includes an extension from a point at which two orbitals seem to mix, which tends to be too high.", "In HSE06 the carrier changes its orbital on the defect between the minima. The curves keep to one orbital, so barriers beyond that change are less sure."]}, "run_times": ["HSE06 relaxation and search for lower electronic states in our DFT code, 3 runs (160 atoms): 22 to 26 s each on one H100.", "HSE06 in our DFT code: both charges' relaxations, the points of both curves, and the searches for lower electronic states (160 atoms): 137 s on one H100.", "HSE06 relaxation of the perfect supercell, and band edges in the primitive cell, in our DFT code (160 atoms): 16 s on one H200.", "HSE06 electron–phonon couplings with the band edges in our DFT code (160 atoms): 138 s on one H100.", "DD-r²SCAN in our DFT code: both charges' relaxations, the points of both curves, and the searches for lower electronic states (160 atoms): 196 s on one H100.", "DD-r²SCAN relaxation of the perfect supercell, and band edges in the primitive cell, in our DFT code (160 atoms): 17 s on one H200.", "HISS in our DFT code: both charges' relaxations, the points of both curves, and the searches for lower electronic states (160 atoms): 338 s on one H100.", "HISS relaxation of the perfect supercell, and band edges in the primitive cell, in our DFT code (160 atoms): 34 s on one H200.", "r²SCAN in our DFT code: both charges' relaxations, the points of both curves, and the searches for lower electronic states (160 atoms): 576 s on 32 vCPUs (Intel Xeon 6975P-C).", "r²SCAN relaxation of the perfect supercell, and band edges in the primitive cell, in our DFT code (160 atoms): 12 s on one H200."]}